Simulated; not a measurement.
{"formula": "Ge2SbSe3", "space_group": "P2_1/m", "property": "optical response and colour of a metal", "method": {"name": "r²SCAN+rVV10", "program": "dft", "known_error": "In our tests on 21 metals, its reflectance near 633 nm missed the measured one by 4 percentage points in the median, but by 19 to 28 in copper, TiN and AuAl₂, and in an earlier test by 38 in VN."}, "notes": ["The spectrum is that of independent particles, without local fields or spin–orbit coupling. The free electrons' damping isn't calculated, but taken as 0.1 eV. The transitions between bands are smeared by 0.1 eV, and their lifetimes, which would smooth peaks and dips, are left out.", "A reflectance is a flat surface's at normal incidence, and the colour is that of its mirror reflection in daylight. They and ε are means over polarisations. The film is free-standing and has that mean ε, and the sunlight is AM1.5G. The sphere is far smaller than the wavelength, and a value for a range is a mean over photon energy.", "Local fields would change ε most for light polarised perpendicular to its chains.", "The lowest plasmon is taken as the first energy at which ε₁ rises through zero with an ε₂ under 2, or under 5 if that zero is sharp. The strongest peak of energy loss can lie far higher."], "values": {"unscreened_plasma_energy_of_free_electrons_eV": 1.89, "least_unscreened_plasma_energy_over_polarisations_eV": 0.79, "polarisation_of_plasmon_and_onset": "in the direction in which the crystal conducts best", "lowest_plasmon_eV": 0.7, "interband_onset_eV": null, "width_of_clear_window_above_plasmon_eV": 0.0, "reflectance_percent": {"450 nm": 42, "550 nm": 42, "633 nm": 39, "650 nm": 39}, "permittivity_at_633_nm": {"ε1": 15, "ε2": 8.8}, "interband_ε2": {"0.5 eV": 7.7, "0.75 eV": 8.3, "1 eV": 9.8, "1.25 eV": 5.9, "1.5 eV": 8.4, "2 eV": 9.3, "3 eV": 15, "5 eV": 11}, "colour_CIELAB": {"L*": 70, "a*": 0, "b*": -1, "C*": 1}, "sunlight_absorbed_by_an_opaque_piece_percent": 61, "daylight_through_a_10_nm_film_percent": 32, "width_of_hyperbolic_range_eV": 0.26, "absorption_of_a_small_sphere_in_water_um2_per_um3": {"400 to 700 nm": 7.7, "700 to 1350 nm": 3.2}, "mean_interband_ε2_from_800_to_2500_nm": 8.1}, "structure": {"cell": {"a": 7.887, "b": 3.71, "c": 10.625, "beta": 90.06}, "sites": [["Ge", "2e", 0.0001, 0.25, 0.1406], ["Ge", "2e", 0.6417, 0.25, 0.4587], ["Sb", "2e", 0.7456, 0.25, 0.7156], ["Se", "2e", 0.1672, 0.25, 0.5924], ["Se", "2e", 0.1873, 0.25, 0.9474], ["Se", "2e", 0.4771, 0.25, 0.2287]], "relaxed_in": "r²SCAN+rVV10", "starting_structure": "a calculated one from the Alexandria database"}, "ground_state": {"method": "r²SCAN+rVV10", "program": "dft", "energy_above_hull_meV_per_atom": 93, "magnetic_order": "none"}, "notes_on_the_results": {"notes": ["The free electrons' plasma energy is 1.89 eV (2.7 along b, 1.7 at 43° from a and 0.8 at 43° from c). The plasmon is given for light polarised in the direction in which the crystal conducts best. With the transitions between bands, the lowest plasmon lies at 0.70 eV, where that polarisation's ε₁ rises through zero and ε₂, with the free electrons' part, is 3.8. With such a loss a zero counts only if its width is under a fifth of its energy, and this one's width is 0.13 eV, which depends on the assumed damping.", "Up to 8 eV, the mean ε₂ of the transitions between bands has local peaks of 12 at 0.9 eV, 17 at 3.4 eV and 16 at 4.2 eV. For light polarised in the direction in which the crystal conducts best, the ε₂ of the transitions between bands is already over 1 at 0.3 eV, the lowest energy that is looked at, so no onset is given. It is over 1 at the plasmon, so no clear window, in which it would stay under 1, opens there.", "At 633 nm, depending on the polarisation, the reflectance runs from 37 to 42%, a contrast of 5 points.", "Between 0.5 and 5 eV, a small sphere of it in water absorbs with its most prominent peak at 0.66 eV, where its cross-section for each volume is 5.3 μm² per μm³ and ε is −2.3 + 4.6i for the polarisation that absorbs most. By 5 eV that cross-section has risen further, to 53. The sphere's plasmon needs ε₁ near −3.5 and a small ε₂.", "From 0.32 eV to 0.58 eV the crystal is hyperbolic: ε₁ is negative for one polarisation and positive for another, and in both larger in size than ε₂. The loss matters least at 0.33 eV, where ε is −43 + 26i along b and 7.9 + 3.6i at 33° from c. Its lower end is set by the positive ε₁, and just beyond it ε is 7.1 + 8.3i at 15° from c. Its upper end is set by the negative ε₁, and just beyond it ε is −6.7 + 6.9i along b."]}, "run_times": {"this_property": ["r²SCAN+rVV10 single point with independent-particle optics (12 atoms, 192 k-points, 86 empty bands): 37 min on 16 vCPUs (AMD EPYC)."]}}